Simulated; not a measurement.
{"formula": "Cr3P", "space_group": "Pm-3n", "property": "electric field gradients and quadrupole couplings", "method": {"name": "r²SCAN", "program": "dft", "known_error": "In our tests on 74 crystals, none a known magnet or with a U, 83 quadrupole couplings lay typically 10% from the measured ones, but small ones can be far off, and in four salts with nearly degenerate d orbitals Fe's Mössbauer splittings were mostly 1.6 to 3 times too large."}, "notes": ["The gradients are for atoms at rest. Vzz is the tensor's principal value of largest size. A coupling is the size of eQVzz/h, for the isotope's tabulated quadrupole moment Q (Stone, IAEA, INDC(NDS)-0833, 2021).", "The gradients are those of the magnetic state, whose order, uneven filling of the orbitals or slight distortion can give a site a gradient or an asymmetry that the structure's symmetry forbids. Where it makes a site's atoms differ, the largest is given. An NQR line leaves out the hyperfine field of that order, which would split it.", "The remaining notes are on the crystal's structure and ground state.", "r²SCAN puts the magnetic metals Cr, Fe and Co too low in energy beside many of their compounds, so one that has been made can seem unstable, most of all where that element is among its competing phases."], "caution": "Some of these results are doubtful; see the notes after them.", "values": {"sites": {"Cr": {"Vzz_1e21_V_per_m2": -2.07, "asymmetry": 0.0, "Vzz_axis": "along ⟨100⟩ (towards a neighbouring Cr)", "isotope": "53Cr", "quadrupole_coupling_size_MHz": 7.5, "highest_NQR_line_MHz": 3.75}, "P": {"Vzz_1e21_V_per_m2": 0.01}}}, "structure": {"cell": {"a": 4.425}, "sites": [["Cr", "6c", 0.25, 0, 0.5], ["P", "2a", 0, 0, 0]], "relaxed_in": "r²SCAN", "starting_structure": "a calculated one from the Alexandria database"}, "ground_state": {"method": "r²SCAN", "program": "dft", "energy_above_hull_meV_per_atom": 128, "magnetic_order": "antiferromagnetic", "kind_of_order_is_decided_in_this_method": false}, "notes_on_the_results": {"notes": ["Among the atoms of Cr, Vzz lies along 3 different directions.", "By Löwdin's projections, Cr's d orbitals hold 5.36 electrons, and dxy + dx²−y² − (dxz + dyz)/2 − dz² is −0.06, with z along the axis of Vzz. These counts move charge from anions to cations, so they compare only between sites with like neighbours, and to about 0.03 electron. A positive imbalance makes Vzz more positive, but uneven p orbitals, which aren't counted, often outweigh it.", "At P, a coarser mesh of k-points may change the gradient by up to a quarter, or by 0.04 × 10²¹ V/m² where it is small.", "At P the asymmetry comes out as 0.00. Only Vzz is given as a value, and it shows only that the gradient is near zero, since in a metal so small a one may be mostly the k-mesh's noise.", "The remaining notes are on the crystal's structure and ground state.", "Another structure of this formula, one built by analogy with a form of V₃P, in space group P4_2/n, lies 84 meV per atom below the crystal.", "Another structure of this formula, one from the Materials Project in space group I-4, lies 79 meV per atom below the crystal.", "The magnetic order is undecided, since the lowest states are too close to rank with confidence. DFT often gives a metal weak moments that the real one lacks, so this one's may not be real."]}, "run_times": {"this_property": ["r²SCAN single point with electric field gradients, 2 runs (8 atoms, spin-polarised): 42 s (2,000 k-points) and 2.0 min (4,394 k-points) on 16 vCPUs (AMD EPYC).", "r²SCAN single point (8 atoms, 11×11×11 k-mesh, spin-polarised): 50 s on 16 vCPUs (AMD EPYC).", "Together these used 57 vCPU-minutes."]}}